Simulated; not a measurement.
{"formula": "ZnSb2O6", "space_group": "P4_2/mnm", "property": "orbital make-up of the electronic states", "method": {"name": "r²SCAN, with Löwdin's projections of the states", "program": "our DFT code", "known_error": "In our tests on 61 crystals, our DFT code and VASP agreed within 0.05 eV on a centre and 1 point on a share nine times in ten, but another choice of orbitals often changes a share by 10 to 60% of itself, and typically moves a centre by 0.1 eV, or by 0.3 for an early metal's d and 0.7 for a metal's p."}, "notes": ["Our DFT code projects the states on free atoms' orbitals, made orthogonal by Löwdin's method, and our own script averages over energy, so counts and shares are approximate.", "A shell's centre is the mean energy of the middle 80% of its filled states, over all its element's atoms, and its marks are the means around their 10% and 90% points. Its count includes its share of the bonds, so a formally empty shell has one too.", "What a shell has below the lowest energy that is counted, as in the 2s bands of N, O and F, is left out, so its count can be short.", "In our tests against measurement (in arXiv:1505.05245 and arXiv:2007.11150), r²SCAN put the d states of Zn and Cd 1.6 to 3.2 eV too high.", "Energies are from the valence-band top, and states are counted down to −12 eV, or −17 for Zn 3d and Sb 5s. A shell may have gaps between its marks, so its centre is a mean and needn't be a level. Weight in a distant band can pull a mark far out, and the centre too.", "The shares of the highest filled and the lowest empty state are means over any states that are degenerate with them. Those within 0.3 eV can differ, since a flatter band nearby can outweigh that state.", "The rest of the states lies in shells that aren't named, such as most elements' outer s, or in no orbital, as between the atoms. At the lowest empty state it is so large that the named shells are a poor description. Most metals' empty p shells aren't projected on, so their neighbours' counts and shares take in part of that weight.", "These states are calculated without spin–orbit coupling, which would split Sb 5p.", "The remaining notes are on the crystal's structure and ground state.", "The gap of an oxide of Zn, Cd, In or tetravalent Sn in r²SCAN is often half the real one."], "structure": {"cell": {"a": 4.682, "c": 9.294}, "sites": [["Zn", "2a", 0, 0, 0], ["Sb", "4e", 0, 0, 0.3322], ["O", "4f", 0.3111, 0.3111, 0], ["O", "8j", 0.3007, 0.3007, 0.3267]], "relaxed_in": "r²SCAN", "starting_structure": "a measured one from the Crystallography Open Database"}, "values": {"filled_shells": {"Zn 3d": {"electrons_per_atom": 9.9, "centre_eV": -3.72, "lower_mark_eV": -5.0, "upper_mark_eV": -1.4}, "Sb 5s": {"electrons_per_atom": 0.7, "centre_eV": -8.5, "lower_mark_eV": -9.8, "upper_mark_eV": -5.6}, "Sb 5p": {"electrons_per_atom": 1.1, "centre_eV": -4.98, "lower_mark_eV": -7.0, "upper_mark_eV": -2.6}, "O 2p": {"electrons_per_atom": 5.1, "centre_eV": -2.77, "lower_mark_eV": -6.4, "upper_mark_eV": -0.6}}, "shares_within_0.3_eV_of_the_valence_band_top_percent": {"O 2p": 82, "Zn 3d": 16, "the rest": 2}, "shares_within_0.3_eV_of_the_conduction_band_bottom_percent": {"Sb 5s": 43, "O 2p": 19, "Sb 5p": 1, "the rest": 38}, "shares_of_the_highest_filled_state_percent": {"O 2p": 78, "Zn 3d": 20, "the rest": 2}, "shares_of_the_lowest_empty_state_percent": {"Sb 5s": 44, "O 2p": 14, "the rest": 42}}, "ground_state": {"method": "r²SCAN", "program": "our DFT code", "energy_above_hull_meV_per_atom": 0, "magnetic_order": "none"}, "run_times": {"this_property": ["Our DFT code, r²SCAN single point with density of states (18 atoms, 108 k-points, 864-point k-mesh for the density of states): 10 s on 16 vCPUs (AMD EPYC)."]}}